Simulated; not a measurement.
{"formula": "V2O3(OH)2", "space_group": "C2/m", "property": "a calculation that gave no result", "of": {"calculation": "magnetocrystalline anisotropy", "settings": {"functional": "r2SCAN", "self-consistent": false}}, "method": {"name": "magnetocrystalline anisotropy, for the crystal as relaxed in r²SCAN+U+rVV10 (U = 1 eV on V)", "program": "dft"}, "notes": ["The remaining notes are on the crystal's structure and ground state.", "r²SCAN+U+rVV10 can choose the wrong magnetic order, or give one to a crystal that really has none.", "A U can give moments to a compound with one d electron that really has none, as it does the metal SrVO₃, and VO₂, whose ions really pair."], "caution": "The crystal's structure or ground state is in some doubt; see the notes after the results.", "structure": {"cell": {"a": 11.591, "b": 2.995, "c": 4.919, "beta": 92.39}, "sites": [["V", "4i", 0.1441, 0, 0.8905], ["O", "2a", 0, 0, 0], ["O", "4i", 0.3116, 0, 0.8629], ["O", "4i", 0.3698, 0, 0.3604], ["H", "4i", 0.3558, 0, 0.5601]], "relaxed_in": "r²SCAN+U+rVV10 (U = 1 eV on V)", "starting_structure": "a calculated one from the Materials Project"}, "ground_state": {"method": "r²SCAN+U+rVV10", "program": "dft", "energy_above_hull_meV_per_atom": 43, "magnetic_order": "ferromagnetic", "kind_of_order_is_decided_in_this_method": false}, "notes_on_the_results": {"notes": ["The anisotropy is not settled, since second variation couldn't be solved, and self-consistent runs alone aren't made for an order of so low a symmetry. The finest k-mesh has 162 points, with a smearing of 0.05 eV.", "The remaining notes are on the crystal's structure and ground state.", "The magnetic order is undecided, since the lowest states are too close to rank with confidence.", "The gap depends on the order: in r²SCAN+U+rVV10 and on the same k-points, another state, with opposed spins and no net moment, has a gap that is 0.11 eV wider."]}, "run_times": {"this_calculation": ["r²SCAN single point with force-theorem magnetic anisotropy, stopped by an error (9 atoms, 162 k-points, spin-polarised): 13 s on 16 vCPUs (AMD EPYC).", "r²SCAN single point (9 atoms, 162 k-points, spin-polarised): 20 s on 4 vCPUs (AMD EPYC).", "pymatgen, Ewald sums of magnetic dipoles: 2 s on 4 vCPUs (AMD EPYC).", "Together these used 4.9 vCPU-minutes."]}}